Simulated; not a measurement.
{"formula": "YbPt2Si2", "space_group": "I4/mmm", "property": "plasma frequency and Fermi velocity", "method": {"name": "r²SCAN", "program": "The DFT code and BoltzTraP2 26.3.1", "known_error": "In our tests on 28 metals, its plasma frequencies missed the measured ones by 13% in the median and were mostly too high, most of all in the magnets Fe and FeSn, at 1.7 and 2.6 times the measured."}, "notes": ["BoltzTraP2 interpolated the bands from 264 irreducible k-points. The sums over the Fermi surface are at 300 K, without spin–orbit coupling. The plasma frequency is Drude's, unscreened. All electrons are taken to have one mean free path λ, which isn't calculated. Correlations that make electrons heavier are left out.", "The remaining notes are on the crystal's structure and ground state.", "A real form can lie above another if it is made at high pressure or temperature. DFT can also misrank two forms, as r²SCAN puts rutile above anatase, and hcp Co above bcc.", "r²SCAN binds trivalent Yb too weakly, by about 0.6 eV for each Yb atom beyond its usual error, and divalent YbCl₂ by 0.4, in our tests against measurement. It also puts Yb's filled 4f levels too high, which narrows the gap of a compound of divalent Yb or closes it."], "caution": "The crystal's structure or ground state is in some doubt; see the notes after the results.", "structure": {"cell": {"a": 4.171, "c": 9.821}, "sites": [["Yb", "2a", 0, 0, 0], ["Pt", "4d", 0, 0.5, 0.25], ["Si", "4e", 0, 0, 0.3802]], "relaxed_in": "r²SCAN", "starting_structure": "a calculated one from the Materials Project"}, "values": {"plasma_frequency_eV": 4.6, "rms_fermi_velocity_1e5_m_per_s": 4.13, "resistivity_times_mean_free_path_1e-16_ohm_m2": 10.6, "lowest_plasma_frequency_eV": 4.09, "highest_plasma_frequency_eV": 4.84, "resistivity_times_mean_free_path_along_best_axis_1e-16_ohm_m2": 10.0, "resistivity_times_mean_free_path_along_worst_axis_1e-16_ohm_m2": 12.2}, "ground_state": {"method": "r²SCAN", "program": "dft", "energy_above_hull_meV_per_atom": 60, "magnetic_order": "none"}, "notes_on_the_results": {"notes": ["The plasma frequency is 4.84 eV in the ab plane and 4.09 along c, with a root mean square of 4.60. On their own k-mesh, these sums have 0.81 states per eV and atom at the Fermi level.", "The resistivity times λ is 10.0 × 10⁻¹⁶ Ω m² in the ab plane and 12.2 along c, with a harmonic mean of 10.6.", "The remaining notes are on the crystal's structure and ground state.", "The crystal lies 60 meV per atom above another structure of this formula, one built by analogy with a form of ErPt₂Si₂, in space group P4/nmm.", "Spin–orbit coupling takes the ground state's density of states at the Fermi level from 0.79 to 1.20 per eV per atom. So large a change may come from a sharp peak, and is then unreliable."]}, "run_times": {"this_property": ["r²SCAN single point with band energies, 3 runs (5 atoms, 512 k-points): from 11 s (bands at 89 k-points) to 20 s (bands at 320 k-points) on 4 vCPUs (AMD EPYC), summing to 50 s.", "BoltzTraP2, band interpolation and Boltzmann transport, 2 runs (5 atoms, 10 bands): 13 s (89 irreducible k-points) and 13 s (264 irreducible k-points) on 4 vCPUs (AMD EPYC).", "Together these used 5.1 vCPU-minutes."]}}